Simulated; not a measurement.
{"formula": "Ti4ZnC2", "space_group": "Cmcm", "property": "optical response and colour of a metal", "method": {"name": "r²SCAN", "program": "dft", "known_error": "In our tests on 21 metals, its reflectance near 633 nm missed the measured one by 4 percentage points in the median, but by 19 to 28 in copper, TiN and AuAl₂, and in an earlier test by 38 in VN."}, "notes": ["The spectrum is that of independent particles, without local fields or spin–orbit coupling. The free electrons' damping isn't calculated, but taken as 0.1 eV. The transitions between bands are smeared by 0.1 eV, and their lifetimes, which would smooth peaks and dips, are left out.", "A reflectance is a flat surface's at normal incidence, and the colour is that of its mirror reflection in daylight. They and ε are means over polarisations. The film is free-standing and has that mean ε, and the sunlight is AM1.5G. The sphere is far smaller than the wavelength, and a value for a range is a mean over photon energy.", "The lowest plasmon is taken as the first energy at which ε₁ rises through zero with an ε₂ under 2, or under 5 if that zero is sharp. The strongest peak of energy loss can lie far higher. Over 8 eV ε₁ often grazes zero, so the plasmon can be many eV wide, and another zero could have counted. Its energy hasn't been tested against measurement."], "values": {"unscreened_plasma_energy_of_free_electrons_eV": 3.13, "least_unscreened_plasma_energy_over_polarisations_eV": 2.31, "polarisation_of_plasmon_and_onset": "along a", "lowest_plasmon_eV": 16.31, "interband_onset_eV": null, "reflectance_percent": {"450 nm": 43, "550 nm": 45, "633 nm": 46, "650 nm": 46}, "permittivity_at_633_nm": {"ε1": 5.3, "ε2": 17}, "interband_ε2": {"0.5 eV": 46, "0.75 eV": 33, "1 eV": 28, "1.25 eV": 24, "1.5 eV": 17, "2 eV": 16, "3 eV": 14, "5 eV": 9.4}, "colour_CIELAB": {"L*": 73, "a*": 1, "b*": 1, "C*": 2}, "sunlight_absorbed_by_an_opaque_piece_percent": 50, "daylight_through_a_10_nm_film_percent": 29, "width_of_hyperbolic_range_eV": 0.0, "absorption_of_a_small_sphere_in_water_um2_per_um3": {"400 to 700 nm": 14, "700 to 1350 nm": 6.6}, "mean_interband_ε2_from_800_to_2500_nm": 28}, "structure": {"cell": {"a": 3.143, "b": 10.46, "c": 11.013}, "sites": [["Ti", "4a", 0, 0, 0], ["Ti", "4c", 0, 0.4197, 0.25], ["Ti", "8f", 0, 0.2584, 0.605], ["Zn", "4c", 0, 0.1125, 0.25], ["C", "8f", 0, 0.3651, 0.0591]], "relaxed_in": "r²SCAN", "starting_structure": "a calculated one from the Alexandria database"}, "ground_state": {"method": "r²SCAN", "program": "dft", "energy_above_hull_meV_per_atom": 41, "magnetic_order": "none"}, "notes_on_the_results": {"notes": ["The free electrons' plasma energy is 3.13 eV (4.3 along a, 2.4 along b and 2.3 along c). The plasmon is given for light polarised along a, where the crystal conducts best. That polarisation's ε₁ first rises through zero at 0.98 eV, but with an ε₂ of 27 that is too damped to count as a plasmon. The lowest zero that is sharp, or has little loss, is the plasmon at 16.31 eV.", "For light polarised along a, the ε₂ of the transitions between bands is already over 1 at 0.3 eV, the lowest energy that is looked at, so no onset is given. A clear window, in which it stays under 1 just above the plasmon, is looked for only where the plasmon lies under 5 eV.", "At 633 nm, depending on the polarisation, it reflects 48% along a, 43% along b and 49% along c, a contrast of 6 points.", "The absorption of a small sphere of it in water has no strong, clear peak between 0.5 and 5 eV, but rises to 45 μm² per μm³ by 5 eV. The sphere's plasmon needs ε₁ near −3.5 and a small ε₂.", "From 3.80 eV to 4.88 eV, ε₁ is negative for one polarisation and positive for another, and that is the widest of several such stretches. But to count as hyperbolic it has to be larger in size than ε₂ in both, and no such range is 0.05 eV wide. Within that stretch it comes nearest at 4.05 eV, where ε is −1.0 + 12i along a, −1.7 + 12i along b and 1.5 + 10i along c."]}, "run_times": {"this_property": ["r²SCAN single point with independent-particle optics (14 atoms, 324 k-points, 169 bands, k·p interpolation between the k-points): 2.6 min on 4 vCPUs (AMD EPYC)."]}}